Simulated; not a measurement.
{"formula": "LiGdW2O8", "space_group": "P2/c", "property": "band gap", "method": {"name": "HSE06, without phonons or spin–orbit coupling, but for the values that name the coupling", "program": "dft", "known_error": "In our tests on 35 oxides of early transition metals to which it gave over 4 eV, HSE06's gap was always wider than the measured one, mostly an edge of absorption, by 1.0 eV on average."}, "notes": ["That is with the moments along c, and is only an estimate, since a magnet's band edges may be other states in the two methods.", "Coordinates of k are in the reciprocal axes of the conventional cell.", "The remaining notes are on the crystal's structure and ground state.", "r²SCAN can choose the wrong magnetic order, or give one to a crystal that really has none."], "caution": "The crystal's structure or ground state is in some doubt; see the notes after the results.", "values": {"band_gap_eV": 5.13, "gap_type": "indirect", "valence_top_at": "zone-boundary point k = (0.5, 0, 0)", "conduction_bottom_at": "zone-boundary point k = (0, 0.5, 0)", "least_direct_gap_eV": 5.2, "least_direct_gap_at": "zone-boundary point k = (0, 0.5, 0)", "band_gap_with_spin_orbit_eV": 5.11}, "structure": {"cell": {"a": 4.987, "b": 5.902, "c": 10.934, "beta": 112.89}, "sites": [["Li", "2e", 0, 0.2411, 0.25], ["Gd", "2f", 0.5, 0.6956, 0.25], ["W", "4g", 0.2662, 0.1794, 0.0199], ["O", "4g", 0.1413, 0.1085, 0.5936], ["O", "4g", 0.2233, 0.3654, 0.1386], ["O", "4g", 0.2909, 0.3699, 0.8981], ["O", "4g", 0.3578, 0.0803, 0.3858]], "relaxed_in": "r²SCAN", "starting_structure": "a calculated one from the Alexandria database"}, "ground_state": {"method": "r²SCAN", "program": "dft", "energy_above_hull_meV_per_atom": 0, "band_gap_eV": 4.05, "band_gap_with_spin_orbit_eV": 4.03, "magnetic_order": "antiferromagnetic", "kind_of_order_is_decided_in_this_method": false}, "notes_on_the_results": {"notes": ["The gap with spin–orbit coupling is HSE06's, less the 0.02 eV that the coupling takes from the gap in r²SCAN on this structure.", "The remaining notes are on the crystal's structure and ground state.", "The magnetic order is undecided, since the lowest states are too close to rank with confidence.", "The gap depends on the order: in r²SCAN and on the same k-points, another state, with a net moment of 7.0 μB per formula unit, has a gap that is 0.05 eV narrower."]}, "run_times": {"this_property": ["HSE06 single point with band energies (24 atoms, 16 k-points, bands at 5 k-points, spin-polarised): 65 s on 16 vCPUs (Intel Xeon)."]}}